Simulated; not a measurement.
{"formula": "MnMoO4", "space_group": "C2/m", "property": "relaxed structure and ground state", "method": {"name": "vdW-DF3-opt2", "program": "VASP 6.6.1", "in_general": "The crystal is relaxed with density functional theory in VASP, a plane-wave PAW code, using vdW-DF3-opt2, a nonlocal van der Waals functional, with spin. DFT starts from a learned potential's guess (PET-MAD or PET-OMat) where that lies near the starting structure, and from the starting structure too where the guess goes far. A few collinear magnetic orders are tried wherever a moment survives, and the relaxation keeps the starting symmetry unless such an order lowers it. All this is at 0 K, for perfectly ordered crystals, without zero-point energy, spin–orbit coupling or a Hubbard U. VASP gives the energies, forces and stresses, and our own optimiser moves the atoms and the cell, with the stress corrected for the finite cutoff.", "caveats": ["This functional's exchange is a GGA's, which makes a magnetic insulator's gap far too narrow, or closes it. In our test rev-vdW-DF2 gave NiCl₂ 1.0 eV, where HSE06 gave 4.2."]}, "notes": ["This functional's exchange is a GGA's, which makes a magnetic insulator's gap far too narrow, or closes it. In our test rev-vdW-DF2 gave NiCl₂ 1.0 eV, where HSE06 gave 4.2."], "caution": "Some of these results are doubtful; see the notes after them.", "values": {"volume_Å3_per_atom": 13.93, "density_g_per_cm3": 4.27, "formation_energy_eV_per_atom": -1.963, "band_gap_eV": 1.23, "least_direct_gap_eV": 1.23, "magnetic_order": "antiferromagnetic", "net_spin_moment_μB_per_formula_unit": 0.0, "largest_atomic_spin_moment_μB": 3.88}, "structure": {"cell": {"a": 10.425, "b": 9.422, "c": 7.122, "beta": 107.06}, "sites": [["Mn", "4g", 0, 0.1844, 0], ["Mn", "4i", 0.206, 0, 0.3624], ["Mo", "4h", 0, 0.2488, 0.5], ["Mo", "4i", 0.2686, 0, 0.9044], ["O", "4i", 0.1406, 0, 0.0371], ["O", "4i", 0.1961, 0, 0.6452], ["O", "8j", 0.0428, 0.1521, 0.3049], ["O", "8j", 0.1358, 0.3444, 0.0292], ["O", "8j", 0.1415, 0.3545, 0.6097]], "relaxed_in": "vdW-DF3-opt2", "starting_structure": "a measured one from the Crystallography Open Database", "before_relaxation": {"space_group": "C2/m", "cell": {"a": 10.469, "b": 9.516, "c": 7.143, "beta": 106.28}, "sites": [["Mn", "4g", 0, 0.183, 0], ["Mn", "4i", 0.2047, 0, 0.3613], ["Mo", "4h", 0, 0.2516, 0.5], ["Mo", "4i", 0.2707, 0, 0.905], ["O", "4i", 0.1413, 0, 0.0365], ["O", "4i", 0.2029, 0, 0.6534], ["O", "8j", 0.0416, 0.1545, 0.3096], ["O", "8j", 0.1355, 0.3496, 0.0302], ["O", "8j", 0.1369, 0.3548, 0.6083]]}}, "measured": ["Measured at an unlisted temperature: a = 10.469 Å, b = 9.516 Å, c = 7.143 Å and β = 106.28° (Abrahams and Reddy, Journal of Chemical Physics 43, 2533, 1965; COD 1527061). The relaxed volume is 2.1% smaller. In the measured cell, the relaxed fractional coordinates put every atom within 0.08 Å of its measured place."], "notes_on_the_results": {"notes": ["Relaxed MnMoO₄: space group C2/m, 24 atoms in the primitive cell, 13.93 Å³ per atom, 4.27 g/cm³", "Neighbours: Mn1 and Mn2 have 6 O at 2.04 to 2.24 Å [MnO₆ octahedron, angles 78 to 99°]. Mo1 and Mo2 have 4 O at 1.76 to 1.85 Å [MoO₄ tetrahedron, angles 105 to 120°]. O1 has 1 Mo at 1.85 Å and 3 Mn (1 at 2.22 and 2 at 2.24 Å). O2, O4 and O5 have 1 Mo at 1.76 to 1.78 Å and 1 Mn at 2.04 to 2.06 Å (Mo–O–Mn 153 to 165°). O3 has 1 Mo at 1.82 Å and 2 Mn at 2.11 and 2.17 Å. The shortest Mn–Mn distance is 3.32 Å and Mn–Mo 3.51 Å.", "Formation energy: −1.963 eV per atom, from antiferromagnetic fcc Mn (space group Fm-3m, not its usual form), bcc Mo (space group Im-3m) and O₂ molecules.", "Magnetism: antiferromagnetic, with no net moment. Spins are opposed in half of the Mn1–Mn2 pairs at 3.32 Å and in all of the Mn1–Mn1 pairs at 3.47 Å. The spins form (1 1 −2) layers 1.1 to 1.2 Å apart, three up and three down. The moments within atomic spheres, whose radii are about 0.4 of each atom's shortest bond and so grow with it, are Mn1 ±3.88, Mn2 ±3.88 μB.", "This is the lowest state found from 14 collinear starts. On the structure relaxed from parallel spins, rougher runs with fewer k-points give the states these energies in meV per Mn, by the share of pairs that are opposed: half of Mn1–Mn2 at 3.33 Å, all of Mn2–Mn2 at 5.09 Å and none at 5.23 Å, −31; this order (half of Mn1–Mn2 at 3.33 Å, half of Mn2–Mn2 at 5.09 Å and all at 5.23 Å), −29; all of Mn1–Mn2 at 3.33 Å, none of Mn2–Mn2 at 5.09 Å and all at 5.23 Å, −29; parallel, 0. With each relaxed and with the full k-points, this state lies 31 meV per Mn below parallel spins. The order that is lowest in the list ends 1.1 meV per Mn above this one. The list leaves out further states, from −28 up.", "This order shifts atoms by up to 0.02 Å, which is averaged out in the structure above.", "Band gap (vdW-DF3-opt2): 1.23 eV, direct. That is in the zone of the magnetic cell, which is twice as large as the crystal's primitive cell and folds its bands."]}, "run_times": {"this_calculation": ["The learned potential PET-OMat, first guess at the structure, which DFT may not use (24 atoms): 8 s on 4 vCPUs (AMD EPYC).", "VASP, vdW-DF3-opt2 single point, 23 runs (spin-polarised): from 2.1 min (24 atoms, 18 k-points, light settings) to 56 min (48 atoms, 48 k-points) on 32 vCPUs, summing to 4.4 h.", "The learned potential PET-OMat, finite-difference Hessian to precondition DFT's relaxation, 4 runs: from 19 s (24 atoms) to 26 s (48 atoms) on 4 vCPUs (AMD EPYC), summing to 91 s.", "VASP, vdW-DF3-opt2 relaxation, 4 runs (spin-polarised): from 11 min (24 atoms, 36 k-points, 3 steps) to 32 min (48 atoms, 8 k-points, 3 steps) on 32 vCPUs, summing to 88 min.", "VASP, vdW-DF3-opt2 single point with band energies (48 atoms, 48 k-points, bands at 156 k-points, spin-polarised): 5.9 h on 32 vCPUs (AMD EPYC).", "Together these used 378 vCPU-hours."]}}